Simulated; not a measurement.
{"formula": "Ca5GaAl4Si5", "space_group": "P-6m2", "property": "electric field gradients and quadrupole couplings", "method": {"name": "r²SCAN", "program": "dft", "known_error": "In our tests on 74 crystals, 83 quadrupole couplings of various elements lay typically 10% from the measured ones, and within 25% four times in five, though small ones can be far off."}, "notes": ["The gradients are for atoms at rest. Vzz is the tensor's principal value of largest size. A coupling is the size of eQVzz/h, for the isotope's tabulated quadrupole moment Q (Stone, IAEA, INDC(NDS)-0833, 2021). A site's number counts its element's sites in the structure's order."], "values": {"sites": {"Ca1": {"Vzz_1e21_V_per_m2": 1.27, "asymmetry": 0.0, "isotope": "43Ca", "quadrupole_coupling_size_MHz": 1.25, "highest_NQR_line_MHz": 0.268}, "Ca2": {"Vzz_1e21_V_per_m2": 0.33, "asymmetry": 0.0, "isotope": "43Ca", "quadrupole_coupling_size_MHz": 0.325, "highest_NQR_line_MHz": 0.07}, "Ca3": {"Vzz_1e21_V_per_m2": 0.9, "asymmetry": 0.0, "isotope": "43Ca", "quadrupole_coupling_size_MHz": 0.891, "highest_NQR_line_MHz": 0.191}, "Ga": {"Vzz_1e21_V_per_m2": 2.71, "asymmetry": 0.0, "isotope": "69Ga", "quadrupole_coupling_size_MHz": 11.2, "highest_NQR_line_MHz": 5.61}, "Al1": {"Vzz_1e21_V_per_m2": 0.96, "asymmetry": 0.0, "Vzz_axis": "along c", "isotope": "27Al", "quadrupole_coupling_size_MHz": 3.4, "highest_NQR_line_MHz": 1.02}, "Al2": {"Vzz_1e21_V_per_m2": 1.31, "asymmetry": 0.0, "Vzz_axis": "along c", "isotope": "27Al", "quadrupole_coupling_size_MHz": 4.66, "highest_NQR_line_MHz": 1.4}, "Si1": {"Vzz_1e21_V_per_m2": -2.03, "asymmetry": 0.0}, "Si2": {"Vzz_1e21_V_per_m2": 0.35, "asymmetry": 0.0}, "Si3": {"Vzz_1e21_V_per_m2": 0.7, "asymmetry": 0.0}}}, "structure": {"cell": {"a": 4.176, "c": 21.936}, "sites": [["Ca", "1a", 0, 0, 0], ["Ca", "2g", 0, 0, 0.1995], ["Ca", "2g", 0, 0, 0.4016], ["Ga", "1d", "1/3", "2/3", 0.5], ["Al", "2h", "1/3", "2/3", 0.3051], ["Al", "2i", "2/3", "1/3", 0.0907], ["Si", "1f", "2/3", "1/3", 0.5], ["Si", "2h", "1/3", "2/3", 0.1064], ["Si", "2i", "2/3", "1/3", 0.2963]], "relaxed_in": "r²SCAN", "starting_structure": "a calculated one, made by putting other elements into a structure from the Materials Project or the Crystallography Open Database and relaxing it with the learned potential PET-OMat"}, "ground_state": {"method": "r²SCAN", "program": "dft", "energy_above_hull_meV_per_atom": 10, "magnetic_order": "none"}, "notes_on_the_results": {"notes": ["By Löwdin's projections, Al1's p orbital along the axis of Vzz holds 0.90 electrons, and the two across it 0.72 each on average; Al2's p orbital along the axis of Vzz holds 0.86 electrons, and the two across it 0.72 each on average. These counts move charge from anions to cations, so they compare only between sites with like neighbours, and to about 0.03 electron. In our tests an imbalance of under 0.2 electron followed the gradient poorly.", "At Ca1, Ca2, Ca3, Ga, Si1, Si2 and Si3, a coarser mesh of k-points may change the gradient by up to a quarter, or by 0.04 × 10²¹ V/m² where it is small."]}, "run_times": {"this_property": ["r²SCAN single point with electric field gradients (15 atoms, 675 k-points): 12 s on 16 vCPUs (AMD EPYC).", "r²SCAN single point with electric field gradients (15 atoms, 432 k-points): 27 s on 4 vCPUs (AMD EPYC).", "r²SCAN single point (15 atoms, 432 k-points): 41 s on 4 vCPUs (AMD EPYC).", "Together these used 7.7 vCPU-minutes."]}}